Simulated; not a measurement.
{"formula": "Ag2InGaO4", "space_group": "P-3m1", "property": "point defect", "of": {"defect": "N on O's site", "site": ["O", "2d", "1/3", "2/3", 0.4242]}, "method": {"name": "HSE06 supercell at one k-point, with the atoms held where r²SCAN left them after a search in PBEsol, and corrected for its size", "program": "VASP 6.6.1, with our DFT code for the band gap and the permittivities, and pydefect 0.10.1 for the correction", "known_error": "Only two deep acceptors' levels were checked, which were 0.06 and 0.13 eV deeper than measured; it binds localised holes less deeply than our study in r²SCAN, by up to 2 eV in the widest gaps."}, "notes": ["Charges from +1 to −1 were calculated, in a supercell of 96 atoms whose images lie 10.8 Å apart. There, at one mean-value k-point, away from Γ, VASP relaxed nine defect structures with PBEsol, and then, with r²SCAN, the best at each charge that the defect held. A relaxation stops, often at its first step in the second functional, once it is predicted to gain under 4 meV more in the first or 8 meV in the second, and that gain is counted. One that runs out of steps may have up to 50 meV left. The size correction (after Kumagai and Oba) uses a static permittivity of 7.8 to 11.2 by axis. Of two sites it is on the one that is lowest at a charge of −1, by 0.23 eV in PBEsol. Its other charges were started only there, and on another site its levels may differ.", "Only the nearest neighbours are listed, so longer bonds may be left out.", "The remaining notes are on the crystal's structure and ground state.", "r²SCAN puts Cu's and Ag's filled d levels too high, so such a compound's gap is typically 0.8 to 1.5 eV too narrow, and can close."], "values": {"host_band_gap_eV": 1.75, "stable_charges": [0, -1], "further_charges_may_be_stable": true, "transition_levels": [{"charges": "0/-1", "above_valence_band_eV": 0.74, "below_conduction_band_eV": 1.01}]}, "structure": {"cell": {"a": 3.129, "c": 12.581}, "sites": [["Ag", "2d", "1/3", "2/3", 0.2575], ["In", "1a", 0, 0, 0], ["Ga", "1b", 0, 0, 0.5], ["O", "2d", "1/3", "2/3", 0.0915], ["O", "2d", "1/3", "2/3", 0.4242]], "relaxed_in": "r²SCAN", "starting_structure": "a calculated one from the Open Quantum Materials Database"}, "ground_state": {"method": "r²SCAN", "program": "our DFT code", "energy_above_hull_meV_per_atom": 49, "magnetic_order": "none"}, "notes_on_the_results": {"notes": ["VASP then ran HSE06 on three of the defect's structures and on the perfect cell, with the atoms held. Those are the states that were stable in r²SCAN or might become so, and the hybrid hasn't tested any other charge. The valence-band top is the perfect cell's highest level, moved by r²SCAN's step from its k-point to the true top, and the gap of 1.8 eV is HSE06's by our DFT code.", "As the Fermi level rises through the gap, the defect's charge goes from 0 to −1. (0/−1) lies 0.74 eV above the valence-band top and 1.01 eV below the conduction-band bottom. No positive state was found to be stable in the gap (but no starting structure put a second hole into the first one's distortion).", "Counting from the valence-band top, the study from r²SCAN's energies, in the same gap, has (0/−1) at 0.76 eV. That study's energy at a charge of 0 isn't plain r²SCAN's, whose self-interaction tends to spread a carrier. The trapped hole's energy is taken from its orbital, as calculated in the same structure without that carrier.", "At a charge of −1, it has 3 Ga at 2.00 Å and 1 Ag at 2.04 Å, where O had 3 Ga at 2.04 Å and 1 Ag at 2.10 Å. At a charge of 0, with one unpaired electron and 49% of the atoms' spin on one N and one Ag, it has 3 Ga at 2.01 Å and 1 Ag at 2.03 Å, where O had 3 Ga at 2.04 Å and 1 Ag at 2.10 Å.", "With self-interaction taken out, the study in r²SCAN traps a hole 0.76 eV from the valence-band top, at a charge of 0. Methods can differ by half an eV or more on such a carrier, even on one structure."]}, "run_times": {"this_property": ["Our DFT code, r²SCAN single point (8 atoms, 144 k-points): 5 s on 4 vCPUs (Intel Xeon 6975P-C).", "Our DFT code, HSE06 single point with band energies (8 atoms, 225 k-points, bands at 2 k-points): 49 s on 16 vCPUs (AMD EPYC).", "Our DFT code, r²SCAN single point with band energies (8 atoms, 225 k-points, bands at 4 k-points): 5 s on 4 vCPUs (Intel Xeon).", "Our DFT code, r²SCAN DFPT Γ-point phonons, permittivity and Born charges with their ground state (8 atoms, 225 k-points, further k-points of its own for the field's response): 2.6 min on 4 vCPUs (Intel Xeon Platinum 8488C).", "pydefect, finite-size charge corrections, 13 runs: 2 to 3 s each on 4 vCPUs (AMD EPYC), summing to 36 s.", "Its runs, timed or not, include those on the perfect crystal, and the semilocal search for the defect's structures."]}}